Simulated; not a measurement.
{"subject": "BAs with O on 1.56% of the As sites (5.7×10²⁰ cm⁻³)", "series": ["Dopants on 1.56% of the As sites of BAs (5.7×10²⁰ cm⁻³)", "O on As in BAs"], "host": {"name": "BAs", "space_group": "F-43m", "conventional_vectors_ang": {"a": [4.784, 0.0, 0.0], "b": [0.0, 4.784, 0.0], "c": [0.0, 0.0, 4.784]}, "about": "Its lattice was relaxed beforehand in our DFT code, with r²SCAN.", "conduction_edge_at": "0.80 of the way from Γ to X", "valence_edge_at": "Γ"}, "cell": {"about": "One neutral dopant in a periodic cell with the undoped lattice, so the dopants form an ordered array, all of them substitutional, with no pairs, clusters or compensating defects. It doesn't show whether so much can be dissolved, or how much of it would be active in a real sample. In particular, one neutral dopant can't form a negative DX centre by taking another's electron.", "formula": "B64As63O", "nearest_dopants_apart_ang": 13.5, "vectors_ang": [[0.0, 9.569, 9.569], [9.569, 0.0, 9.569], [9.569, 9.569, 0.0]]}, "structure": {"method": "r²SCAN in VASP 6.6.1 (our patched build), on a k-mesh of 3×3×3, through Γ, with our own optimiser. PBEsol first relaxed 6 starts with no symmetry in a cell of 64 atoms: the dopant on its site, with its neighbours moved out or in, with a bond broken in either of two ways, and shaken. r²SCAN then relaxed the lowest few there, each with the symmetry that it nearly had, and the best once more with no symmetry and a bond stretched. The lowest, and up to three others that might be lower at this concentration, were then relaxed in this cell. A form with less symmetry is taken only if it's lower by about 0.03 eV. In r²SCAN, a dopant whose valence differs from the replaced atom's began with a moment, and unless one is given lost it, or was lower without it. A hybrid's own relaxation, which wasn't run, might trap a carrier that this leaves free.", "site": "As site, beside 4 B", "point_group": "mm2", "keeps_the_site's_symmetry": false, "dopant's_move_ang": 0.67, "bonds_ang": ["B 1.446", "B 1.446", "B 2.803", "B 2.803"], "moment_bohr_magnetons": 1.0, "the_replaced_atom's_bonds_ang": ["B 2.072", "B 2.072", "B 2.072", "B 2.072"], "atoms_near_the_dopant_ang": ["O 0.000 0.000 0.000", "B 0.941 0.941 -0.566", "B -0.941 -0.941 -0.566", "B 1.354 -1.354 2.048", "B -1.354 1.354 2.048", "As -2.371 0.032 -1.747", "As -0.032 2.371 -1.747", "As 0.032 -2.371 -1.747", "As 2.371 -0.032 -1.747", "As 2.278 2.278 0.659", "As -2.278 -2.277 0.659", "B 1.221 -1.221 -2.974", "B -1.221 1.221 -2.974", "As -2.390 2.390 0.662", "As 2.390 -2.390 0.662", "B 3.582 -1.197 -0.536", "B 1.197 -3.582 -0.536", "B -1.197 3.582 -0.536", "B -3.582 1.197 -0.536", "As 2.398 0.005 3.087", "As -0.005 -2.398 3.087", "As 0.005 2.398 3.087", "As -2.398 -0.005 3.087", "As 0.000 0.000 -4.135", "B 3.565 1.185 1.857", "B -1.185 -3.565 1.857", "B 1.185 3.565 1.857", "B -3.565 -1.185 1.857"], "other_forms": [{"energy_over_it_eV": 0.24, "site": "As site, beside 4 B", "point_group": "3m", "keeps_the_site's_symmetry": false, "dopant's_move_ang": 0.51, "bonds_ang": ["B 1.655", "B 1.655", "B 1.655", "B 2.849"], "moment_bohr_magnetons": 1.0}], "notes": ["Another site or form lies close, and the other methods might prefer it."]}, "lattice_strain": {"method": "r²SCAN in VASP 6.6.1 (our patched build): the doped cell's stress, less the undoped cell's and corrected for the plane waves' cutoff and the forces left on its atoms, over the host's stiffness. This is the strain that would free the cell, to first order, averaged over the dopant's orientations. It includes the free carriers' own effect. The bands below are at the undoped lattice, and the gap's further change is the undoped host's under this strain, in r²SCAN.", "known_error": "Against measured lattices, for 17 dopants in Si, Ge, diamond, GaAs, GaSb and two oxides, the median error in the strain over the dopants' density was 0.25 Å³, or 9%, with every sign right, which passed our check. In those oxides, Nb's in SrTiO₃ was 1% too large, and Sn's in In₂O₃ 37% too small. It has no layered host.", "mean_linear_strain_percent": -0.042, "linear_strain_over_the_dopants'_density_ang3": -0.74, "gap's_further_change_eV": -0.001}, "bands": {"method": "Each method is a self-consistent run in VASP 6.6.1 (our patched build) on the structure above, with a Gaussian smearing of 0.08 eV and no spin–orbit coupling. Our own script unfolds its orbitals by projecting them on the host's Bloch states. A doped cell's band edge is where most of the weight of the host's edge state has gone, so the dopant's own states may lie in the gap beyond it. Where the dopant splits degenerate states, an edge or valley is the mean of those that fold onto one k-point of the cell. Changes are from the same cell with no dopant, and an edge's own shift is against the mean potential at the cores of the host's atoms beyond the dopant's neighbours. A share on an atom is that of the weight within all the atoms' spheres. Carriers count as free where over half of their orbital (or 35%, if that gives a whole number of them) lies on the host's few states nearest the edge, or nearly all on its nearest dozen, and the edge itself holds some. Two filled orbitals that share one such state evenly count as one. The plane waves reach 430 eV, with the PAW files As_GW, B_GW and O_GW. Levels are from the doped cell's valence edge, and their ranges are over the k-points that were run. The dopant's own are the states with over a quarter of their weight on it, within the energies that were looked at. For these levels, an edge that isn't well defined is taken as the undoped cell's, aligned by the potential at the cores, or, in a cell with no free carriers or partly filled band, as its lowest empty level, if that is higher.", "known_error": "Which of a dopant's carriers are bound, and its own levels, weren't checked against measurements, and one dopant in a cell can't be a mixture of charge states. Mo on 6.25% of In₂O₃'s In sites has no free electrons here in HSE06, though measured Mo-doped films have 2 to 5×10²⁰ cm⁻³. In our tests on F in ZnO and Al in Si, a cutoff of 620 eV with finer grids moved the meta-GGAs' change of gap, Fermi level and mass by at most 1%. For Al in 54 atoms of Si, a finer k-mesh moved HSE06's by 3%, 1% and under 1%. The array's shape matters. For 147 dopants in two shapes of cell, scaled to one concentration, r²SCAN's change of gap differed by a median of 0.012 eV (28% of it), and for one in ten by over 0.04 eV, or more than its own size. ", "r²SCAN, a meta-GGA": {"k_mesh": "3×3×3, through Γ", "spin": "It was started with a moment, and the array's moments are all parallel. An edge's level is the two spins' mean.", "outcome": "It gives no free carriers.", "moment_bohr_magnetons": {"cell": 1.0, "in_the_dopant's_sphere": 0.03, "in_its_neighbours'": 0.41}, "undoped_gap_eV": 1.368, "conduction_edge": {"note": "It isn't well defined, since the dopant spreads its weight over levels that lie well apart.", "split_in_the_minority_spin_between": [{"shift_eV": -0.242, "weight_percent": 28}, {"shift_eV": 0.044, "weight_percent": 27}, {"shift_eV": 0.216, "weight_percent": 41}]}, "valence_edge": {"shift_eV": -0.037, "weight_kept_percent": 83, "on_the_dopant_percent": 1.4, "split_in_the_majority_spin_between": [{"shift_eV": -0.085, "weight_percent": 57}, {"shift_eV": 0.086, "weight_percent": 26}], "minority_spin_over_majority_eV": -0.011}, "gap_between_the_cell's_filled_and_empty_bands_at_the_k_points_run_eV": 0.289, "conduction_band_at_the_level_that_one_electron_for_each_dopant_would_reach": {"slope_over_the_undoped_band's": 0.91, "at_each_pair_of_k_points": [0.92, 0.91], "with_only_the_seven_nearest_put_down_to_the_array": 0.9, "with_the_array's_own_slowing": 0.84, "weight_kept_percent": 74, "on_the_dopant_percent": 0.6, "mostly_in_its_shell": "p", "on_the_replaced_atom_when_undoped_percent": 0.9}, "impurity_bands_in_the_gap": [{"spin": "majority", "mean_eV": 0.13, "range_eV": [0.04, 0.22], "filled_percent": 100, "on_the_dopant_percent": 5, "on_its_neighbours_percent": 42, "can_hold_electrons": 1}, {"spin": "majority", "mean_eV": 0.66, "range_eV": [0.51, 0.83], "filled_percent": 0, "on_the_dopant_percent": 4, "on_its_neighbours_percent": 50, "can_hold_electrons": 1}, {"spin": "minority", "mean_eV": 1.15, "range_eV": [0.9, 1.27], "filled_percent": 0, "on_the_dopant_percent": 5, "on_its_neighbours_percent": 40, "can_hold_electrons": 1}], "energies_looked_at_eV": [-1.2, 3.8]}, "TASK, a meta-GGA made for band gaps": {"k_mesh": "3×3×3, through Γ", "spin": "It was started with a moment, and the array's moments are all parallel. An edge's level is the two spins' mean.", "outcome": "It gives no free carriers.", "moment_bohr_magnetons": {"cell": 1.0, "in_the_dopant's_sphere": 0.02, "in_its_neighbours'": 0.45}, "undoped_gap_eV": 1.579, "gap_change_eV": 0.059, "conduction_edge": {"shift_eV": 0.012, "weight_kept_percent": 65, "on_the_dopant_percent": 0.9, "split_in_the_minority_spin_between": [{"shift_eV": -0.165, "weight_percent": 38}, {"shift_eV": 0.053, "weight_percent": 27}, {"shift_eV": 0.27, "weight_percent": 32}], "minority_spin_over_majority_eV": -0.176}, "valence_edge": {"shift_eV": -0.047, "weight_kept_percent": 80, "on_the_dopant_percent": 1.3, "split_in_the_majority_spin_between": [{"shift_eV": -0.281, "weight_percent": 8}, {"shift_eV": -0.106, "weight_percent": 56}, {"shift_eV": 0.119, "weight_percent": 23}, {"shift_eV": 0.778, "weight_percent": 7}], "minority_spin_over_majority_eV": -0.014}, "gap_between_the_cell's_filled_and_empty_bands_at_the_k_points_run_eV": 0.272, "impurity_bands_in_the_gap": [{"spin": "majority", "mean_eV": 0.18, "range_eV": [0.09, 0.3], "filled_percent": 100, "on_the_dopant_percent": 5, "on_its_neighbours_percent": 43, "can_hold_electrons": 1}, {"spin": "majority", "mean_eV": 0.73, "range_eV": [0.57, 0.91], "filled_percent": 0, "on_the_dopant_percent": 3, "on_its_neighbours_percent": 49, "can_hold_electrons": 1}, {"spin": "minority", "mean_eV": 1.47, "range_eV": [1.22, 1.6], "filled_percent": 0, "on_the_dopant_percent": 4, "on_its_neighbours_percent": 36, "can_hold_electrons": 1}], "energies_looked_at_eV": [-0.9, 4.1], "notes": ["The cell's own gap is narrower than that between these edges, since other states lie between them."]}, "LAK, a meta-GGA made for gaps and bonding": {"k_mesh": "3×3×3, through Γ", "spin": "It was started with a moment, and the array's moments are all parallel. An edge's level is the two spins' mean.", "outcome": "It gives no free carriers.", "moment_bohr_magnetons": {"cell": 1.0, "in_the_dopant's_sphere": 0.03, "in_its_neighbours'": 0.41}, "undoped_gap_eV": 1.719, "conduction_edge": {"note": "It isn't well defined, since the dopant spreads its weight over levels that lie well apart.", "split_in_the_minority_spin_between": [{"shift_eV": -0.259, "weight_percent": 25}, {"shift_eV": 0.042, "weight_percent": 30}, {"shift_eV": 0.206, "weight_percent": 41}]}, "valence_edge": {"shift_eV": -0.026, "weight_kept_percent": 79, "on_the_dopant_percent": 1.6, "split_in_the_majority_spin_between": [{"shift_eV": -0.181, "weight_percent": 11}, {"shift_eV": -0.075, "weight_percent": 58}, {"shift_eV": 0.138, "weight_percent": 21}], "minority_spin_over_majority_eV": -0.015}, "gap_between_the_cell's_filled_and_empty_bands_at_the_k_points_run_eV": 0.302, "impurity_bands_in_the_gap": [{"spin": "majority", "mean_eV": 0.23, "range_eV": [0.14, 0.33], "filled_percent": 100, "on_the_dopant_percent": 6, "on_its_neighbours_percent": 45, "can_hold_electrons": 1}, {"spin": "majority", "mean_eV": 0.77, "range_eV": [0.63, 0.93], "filled_percent": 0, "on_the_dopant_percent": 4, "on_its_neighbours_percent": 52, "can_hold_electrons": 1}, {"spin": "minority", "mean_eV": 1.47, "range_eV": [1.24, 1.59], "filled_percent": 0, "on_the_dopant_percent": 5, "on_its_neighbours_percent": 40, "can_hold_electrons": 1}], "energies_looked_at_eV": [-1.2, 4.2]}, "no_result": {"HSE06": "It wasn't run in this cell."}, "agreement": "The methods agree on the number of free carriers."}, "run_times": ["PBEsol relaxation of a doped cell in VASP, 6 runs (64 atoms): 181 to 429 s each on 8 vCPUs (AMD EPYC, Intel Xeon).", "r²SCAN relaxation of a doped cell in VASP, 4 runs (64 to 128 atoms): 874 to 3,860 s each on 32 vCPUs (AMD EPYC, Intel Xeon).", "r²SCAN relaxation of a doped cell in VASP, 2 runs (64 atoms): 716 to 733 s each on 16 vCPUs (AMD EPYC).", "r²SCAN bands of the doped cell in VASP (128 atoms): 1,838 s on 32 vCPUs (AMD EPYC).", "r²SCAN bands of the undoped cell in VASP (128 atoms): 607 s on 32 vCPUs (AMD EPYC).", "TASK bands of the doped cell in VASP (128 atoms): 2,007 s on 32 vCPUs (Intel Xeon).", "TASK bands of the undoped cell in VASP (128 atoms): 915 s on 32 vCPUs (Intel Xeon).", "LAK bands of the doped cell in VASP (128 atoms): 2,568 s on 32 vCPUs (AMD EPYC).", "LAK bands of the undoped cell in VASP (128 atoms): 816 s on 32 vCPUs (AMD EPYC).", "r²SCAN stress of the doped cell in VASP (128 atoms): 3,794 s on 32 vCPUs (Intel Xeon).", "r²SCAN stress of the undoped cell in VASP (128 atoms): 682 s on 32 vCPUs (AMD EPYC)."]}